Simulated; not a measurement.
{"title": "HCl splitting its H–Cl bond, from starts over GaF and N, on GaN(0001), with three F for every four top Ga atoms, at site 2", "sort": "a cation's further halogenation", "process": "chemical etching, by neutral molecules or atoms in a vacuum, with no ions, light or solvent", "equation": "*GaF + HCl(g) → *GaF–Cl + H (on 1 N), where Cl115 is shared with Ga96", "notation": "A star marks an atom that is bound to the rest of the solid, a dot a dangling bond, and (g) one molecule or atom in the gas. A cation is written with every halogen that touches it, shared ones included, and without its other anions, so that isn't its valence.", "surface": "GaN(0001), with three F for every four top Ga atoms.", "molecules": ["HCl, hydrogen chloride"], "series": [{"series": "A molecule parts over two of the surface's atoms (the proton's relay: none; the surface: GaN(0001), with three F for every four top Ga atoms; the site: 2; the cation's halogens: F; the atoms to which its halves are drawn: Ga and N)", "what_changes": "the etchant", "here": "HCl"}, {"series": "A molecule parts over two of the surface's atoms (the etchant: HCl; the proton's relay: none; the cation's halogens: F; the atoms to which its halves are drawn: a cation and N)", "what_changes": "the surface and its site", "here": "GaN(0001), with three F for every four top Ga atoms; site 2, Ga and N"}], "method": {"slab": "The slab was cut from the bulk crystal, with 4 bilayers, and H on three in four of the back's N atoms, which fills its bands. The lowest 2 bilayers and those H are held. The top's arrangement is the lowest in DFT of several that annealing with the learned potential PET-MAD-S proposed. For this record DFT relaxed all but the 57 held atoms of the slab's 114 (Ga₄₈N₄₈H₉F₉), in a periodic cell of 11.01 by 11.01 Å at 120° (1.05 nm²) that is 27.5 Å high.", "dft": "Plane-wave PAW DFT, with a cutoff of 570 eV (around which the plane waves fade out), a 2×2 mesh of k-points shifted from Γ by 0.5 and 0.5 of a step, Gaussian smearing of 0.01 eV and a dipole correction. Each gas is one molecule in a box, at the same cutoff. Structures were converged on r²SCAN+rVV10's own forces, to 0.03 eV/Å unless a doubt says otherwise, by our optimiser, in which a learned potential only chooses the next point. Each energy is then a single point with a search for lower electronic states, magnetic ones included. The values in HSE06-D3(BJ), rev-vdW-DF2, RPBE and ωB97M-V are such single points on r²SCAN+rVV10's structures, and not those methods' own minima or saddles. RPBE has no dispersion term, so can put a state that dispersion binds, as it does a large adsorbed molecule, far too high.", "search": "Paths were searched with the potential PET-MAD (PET-MAD-S 1.6, learned from r²SCAN without spin), with D3(BJ) added. From 3 choices of reacting atoms it relaxed 240 poses with the bonds half made, tried to climb from 6 of them to saddles, and drove the bonds from 78 other starts, and found 0 paths. One of the lowest paths was then tried in DFT. A path, or another reaction altogether, may exist. Beside those counts, a second search from 25 new starts, with another learned potential, offered DFT one further path.", "zero_point_terms": "They are harmonic, from the vibrations of 10 atoms at and around the reacting bonds, with all the others held.", "warnings": "The optimiser's points go through the program's interface for dynamics, which can warn of a trajectory's energy whenever the search jumps to an unrelated structure. A real change of electronic state at a given structure shows against its single point, and is then listed as a doubt."}, "known_errors": ["This sort of step hasn't been checked against measurements. Where 17 saddles from the same search were set against experiments, mostly for small molecules on silicon and metals, r²SCAN+rVV10's energy from the gas was off by 0.38 eV on average (70% of their mean size), and too low in 16.", "In a random 44 steps with a whole barrier, a harder search from another seed moved that by a mean 0.04 eV (3%), and lowered no highest saddle by over 0.05 eV, but in two it found only a barrier 0.3 or 0.5 eV (5 or 48%) higher. Of eight with a partial or stray path, it lowered one by 1.05 eV (75% of those barriers' mean). Of 11 with no barrier, it gave a saddle in one. ", "Energies are electronic ones, extrapolated to no smearing, with no zero-point, thermal or entropy terms and no spin–orbit coupling. They hold for this slab and coverage, and the slab's size wasn't varied for this case."], "doubts": ["Some of these results are doubtful; see the notes after them."], "reacting_bonds": {"mechanism_searched": "The molecule's Cl goes to Ga. Its H is drawn towards N, but may end elsewhere.", "where_the_product's_search_began": "over two bonded atoms", "bonds_to_form": ["Ga92–Cl115"], "bonds_to_break": ["Cl115–H116"], "pairs_that_the_search_drew_together": ["N79–H116"], "bonds_free_to_break_or_stay": ["Ga92–N79"]}, "outcome": "No path for this step was found, so the barrier is unknown. The search ended thus: “It reacted in another way first.” The product is the lowest that a separate search with the potential found, relaxed by DFT.", "values": [{"quantity": "barrier", "definition": "No path was found.", "eV": null}, {"quantity": "adsorption energy", "definition": "The energy of the adsorbed complex less that of the reactants apart. It's negative where the gas binds, before it reacts. Only places near the reacting sites were searched.", "eV": {"r²SCAN+rVV10": -0.2, "HSE06-D3(BJ)": -0.21, "rev-vdW-DF2": -0.16, "RPBE": -0.03, "ωB97M-V": -0.17}, "agreement": "The slab's 4 methods with dispersion agree on the sign, and span 0.05 eV, or 25% of r²SCAN+rVV10's value.", "zero_point_term_to_add_eV": {"r²SCAN+rVV10": 0.04}}, {"quantity": "reaction energy, with further reactions", "definition": "The energy of the surface after the step less that of the reactants apart. It's negative where the step releases energy. It isn't that of the equation as written, since other bonds have changed too (in the surface after the step, Ga92–F110 parted).", "eV": {"r²SCAN+rVV10": -1.1, "HSE06-D3(BJ)": -0.81, "rev-vdW-DF2": -0.88, "RPBE": -0.33, "ωB97M-V": -0.98}, "agreement": "The slab's 4 methods with dispersion agree on the sign, and span 0.29 eV, or 26% of r²SCAN+rVV10's value. RPBE, without dispersion, has the same sign as r²SCAN+rVV10.", "zero_point_term_to_add_eV": {"r²SCAN+rVV10": 0.16}}], "states": {"about": "All of these are r²SCAN+rVV10's, unless a key names another method. An atom's number is its place in the cell, and a bonded neighbour is any atom within about 1.3 times the sum of the covalent radii, which at a saddle can be a mere contact. Energies count from the surface before the step, with any arriving gas far away. Stiff vibrations are the harmonic ones above 1300 cm⁻¹, of the atoms around the reacting bonds alone. A slab's gap and edges are those of the whole thin slab at its k-points, surface states and underside included, so they aren't the material's own. Those points omit Γ, so they can overstate even the slab's gap, and serve only to compare states. Where a molecule has no bound empty level, its LUMO is a state of its box. The dipole is the whole cell's, and is positive where its positive end is on top.", "in_order": [{"state": "the surface before the step", "is": "a minimum", "lengths_Å": {"Ga92–N79": 1.97}, "bonded_neighbours_Å": {"N79": "Ga91 1.95, Ga92 1.97, Ga89 1.98, Ga67 1.99", "Ga92": "F110 1.77, N80 1.95, N83 1.97, N79 1.97"}, "bader_charges_e": {"N79": -1.61, "Ga92": 1.78}, "gap_eV": {"r²SCAN+rVV10": 2.93, "HSE06-D3(BJ)": 3.7}, "band_edges_from_the_vacuum_eV": {"r²SCAN+rVV10": {"highest_filled": -8.45, "lowest_empty": -5.52}, "HSE06-D3(BJ)": {"highest_filled": -9.04, "lowest_empty": -5.35}}, "dipole_e_Å": -2.35}, {"state": "the arriving gas", "is": "a molecule of HCl", "lengths_Å": {"Cl115–H116": 1.28}, "stiff_vibrations_per_cm": [2973], "bonded_neighbours_Å": {"Cl115": "H116 1.28", "H116": "Cl115 1.28"}, "bader_charges_e": {"Cl115": -0.29, "H116": 0.29}, "homo_lumo_gap_eV": {"r²SCAN+rVV10": 7.77, "HSE06-D3(BJ)": 8.29}}, {"state": "the adsorbed complex", "is": "a minimum off the path, the lowest that was found with the gas whole, which may lie at another site", "energy_eV": -0.2, "lengths_Å": {"Cl115–H116": 1.29, "H116–F114": 1.92, "Cl115–F114": 3.19}, "stiff_vibrations_per_cm": [2858], "bonded_neighbours_Å": {"F114": "Ga96 1.78", "Cl115": "H116 1.29", "H116": "Cl115 1.29"}, "bader_charges_e": {"F114": -0.76, "Cl115": -0.35, "H116": 0.34, "sum over the atoms from the gas": -0.01}, "gap_eV": {"r²SCAN+rVV10": 2.04, "HSE06-D3(BJ)": 2.93}, "dipole_e_Å": -2.65}, {"state": "the surface after the step", "is": "a minimum", "energy_eV": -1.1, "lengths_Å": {"Ga92–Cl115": 2.31, "Cl115–H116": 3.59, "N79–H116": 1.03, "Ga92–N79": 2.02}, "stiff_vibrations_per_cm": [3341], "bonded_neighbours_Å": {"N79": "H116 1.03, Ga92 2.02, Ga91 2.03, Ga89 2.03", "Ga92": "N83 1.94, N80 1.97, N79 2.02, Cl115 2.31", "Cl115": "Ga92 2.31, Ga96 2.61", "H116": "N79 1.03"}, "bader_charges_e": {"N79": -1.43, "Ga92": 1.68, "Cl115": -0.58, "H116": 0.41, "sum over the atoms from the gas": -0.17}, "gap_eV": {"r²SCAN+rVV10": 2.63, "HSE06-D3(BJ)": 3.43}, "band_edges_from_the_vacuum_eV": {"r²SCAN+rVV10": {"highest_filled": -8.1, "lowest_empty": -5.47}, "HSE06-D3(BJ)": {"highest_filled": -8.72, "lowest_empty": -5.29}}, "dipole_e_Å": -2.27, "other_bonds_since_the_reactants": "Ga85–F114, Ga95–F110 and Ga96–Cl115 formed, and Ga67–N79, Ga85–F109, Ga92–F110 and Ga95–F113 parted"}]}, "structures": {"about": "Positions in Å of the reacting groups and the atoms that hold them, with the vacuum along +z. The minima and saddles are r²SCAN+rVV10's. The slab is periodic in its plane, so two bonded atoms may be printed a cell apart.", "the surface before the step": "Ga67 3.65 6.35 12.84; N79 3.62 6.32 14.83; N80 3.67 9.53 14.83; N83 6.47 7.97 14.83; Ga89 1.73 6.17 15.41; Ga91 4.57 4.70 15.33; Ga92 4.60 7.92 15.43; Ga96 4.60 11.14 15.43; F110 4.75 7.66 17.17", "the surface after the step": "Ga67 3.66 6.36 12.46; N79 3.62 6.41 15.87; N80 3.69 9.53 14.78; N83 6.47 8.00 14.76; Ga89 1.61 6.30 15.59; Ga91 4.63 4.68 15.56; Ga92 4.73 8.08 15.61; Ga96 4.68 11.15 15.40; F110 6.20 6.38 16.94; Cl115 5.32 9.51 17.33; H116 3.65 6.36 16.90"}, "notes_on_the_results": {"doubts": ["The slab is undoped, so the field of the crystal's spontaneous polarisation isn't screened by carriers. In the pattern that was calculated for this cell, two F in three lean into uneven bridges.", "By the surface after the step, Ga92–F110 parted too. The search didn't ask for that, and the energies include it."]}, "run_times": ["search for the step's paths with the learned potential PET-MAD and D3(BJ), 2 runs (116 atoms): 7,488 to 14,673 s each on 16 vCPUs (AMD EPYC).", "starts for a second search with the learned potential PET-MAD and D3(BJ), 2 runs (116 atoms): 203 to 363 s each on 8 vCPUs (AMD EPYC, Intel Xeon).", "searches for saddles and their ends with a learned potential, and not DFT, 2 runs (116 atoms): 147 to 220 s each on one shared H100.", "single points on a second search's paths with the learned potential PET-MAD and D3(BJ), 2 runs (116 atoms): 37 to 49 s each on 4 vCPUs (AMD EPYC).", "r²SCAN+rVV10 relaxation, with the learned potential PET-MAD choosing the steps, 6 runs (114 to 116 atoms): 94 to 309 s each on 16 vCPUs (AMD EPYC, Intel Xeon).", "r²SCAN+rVV10 single point, with a search for lower electronic states, 6 runs (114 to 116 atoms): 136 to 444 s each on 16 vCPUs (AMD EPYC, Intel Xeon, Intel Xeon 6975P-C).", "r²SCAN+rVV10 relaxation of a molecule in the DFT code, with the learned potential PET-MAD choosing the steps (2 atoms): 14 s on 8 vCPUs (AMD EPYC).", "r²SCAN+rVV10 single point of a molecule in the DFT code, with a search for lower electronic states (2 atoms): 14 s on 8 vCPUs (AMD EPYC).", "r²SCAN+rVV10 search for saddles and their ends in the DFT code, with the learned potential PET-MAD choosing the steps, 2 runs (116 atoms): 2,891 to 6,962 s each on 16 vCPUs (Intel Xeon).", "search for the lowest product with the learned potential PET-MAD and D3(BJ) (116 atoms): 575 s on 16 vCPUs (AMD EPYC).", "rev-vdW-DF2 single point of a molecule in the DFT code, with a search for lower electronic states (2 atoms): 11 s on 8 vCPUs (AMD EPYC).", "RPBE single point of a molecule in the DFT code, with a search for lower electronic states (2 atoms): 6 s on 8 vCPUs (AMD EPYC).", "HSE06-D3(BJ) single point of a molecule in the DFT code, with a search for lower electronic states (2 atoms): 11 s on 8 vCPUs (AMD EPYC).", "ωB97M-V single point of a molecule in the DFT code, with a search for lower electronic states (2 atoms): 27 s on 8 vCPUs (AMD EPYC).", "rev-vdW-DF2 single point, with a search for lower electronic states, 4 runs (114 to 116 atoms): 101 to 411 s each on 16 vCPUs (AMD EPYC, Intel Xeon).", "RPBE single point, with a search for lower electronic states, 4 runs (114 to 116 atoms): 94 to 110 s each on 16 vCPUs (AMD EPYC, Intel Xeon).", "HSE06-D3(BJ) single point, with a search for lower electronic states (114 atoms): 951 s on 16 vCPUs (AMD EPYC).", "ωB97M-V single point, with a search for lower electronic states (114 atoms): 5,203 s on 16 vCPUs (AMD EPYC 9755).", "HSE06-D3(BJ) single point, with a search for lower electronic states, 3 runs (116 atoms): 26 to 28 s each on one H100.", "ωB97M-V single point, with a search for lower electronic states, 3 runs (116 atoms): 59 to 62 s each on one H100.", "r²SCAN+rVV10 force constants by finite differences in the DFT code, 4 runs (114 to 116 atoms): 975 to 2,320 s each on 16 vCPUs (AMD EPYC, Intel Xeon).", "r²SCAN+rVV10 force constants by finite differences in the DFT code (2 atoms): 23 s on 8 vCPUs (AMD EPYC)."]}